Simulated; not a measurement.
{"formula": "YAlO3", "space_group": "Imma", "property": "spin–orbit splittings at the band edges", "method": {"name": "r²SCAN with spin–orbit coupling", "program": "dft", "known_error": "In our tests on 11 semiconductors with no atom heavier than tellurium, r²SCAN's split-off energies were typically 5% under the measured ones (in Carrier and Wei, arXiv:cond-mat/0403409), while its gaps are usually too narrow, and its spin splittings have had only one test against measurement (Sakano et al., arXiv:1205.3005)."}, "notes": ["The bands, and so the gap, were made self-consistent with spin–orbit coupling, with no atom moved.", "The crystal has an inversion, which with time reversal keeps every level twofold, so no band's spins are split.", "The remaining notes are on the crystal's structure and ground state.", "The gap in r²SCAN is typically 20 to 30% too narrow, by our tests."], "caution": "The crystal's structure or ground state is in some doubt; see the notes after the results.", "structure": {"cell": {"a": 5.203, "b": 7.416, "c": 5.243}, "sites": [["Y", "4e", 0, 0.25, 0.487], ["Al", "4a", 0, 0, 0], ["O", "4e", 0, 0.25, 0.9121], ["O", "8g", 0.25, 0.0483, 0.25]], "relaxed_in": "r²SCAN", "starting_structure": "a guess, made by putting other elements into another crystal's structure, and relaxing or resizing it with learned potentials"}, "values": {"r²SCAN_gap_without_the_coupling_eV": 4.95, "r²SCAN_gap_with_the_coupling_eV": 4.95, "valence_top_at": "Γ", "conduction_bottom_at": "Γ", "valence_spin_splitting_meV": 0, "valence_spin_splitting_coefficient_α_eV_Å": 0, "conduction_spin_splitting_meV": 0, "conduction_spin_splitting_coefficient_α_eV_Å": 0}, "ground_state": {"method": "r²SCAN", "program": "dft", "energy_above_hull_meV_per_atom": 25, "magnetic_order": "none"}, "notes_on_the_results": {"notes": ["Without the coupling, neither edge is a threefold level that lies clear of the other bands, so no split-off energy is given.", "The remaining notes are on the crystal's structure and ground state.", "The crystal lies 25 meV per atom above another structure of this formula, one from the Materials Project in space group Pnma."]}, "run_times": {"this_property": ["r²SCAN+SOC single point with band energies (10 atoms, 108 k-points, with a search for the band edges over many further k-points): 6 s on 16 vCPUs (AMD EPYC)."]}}